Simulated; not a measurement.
{"film": "Ni", "face": "Ni(111)", "precursor": "Ni(Me-amd)2", "co_reactants": ["Si2H6"], "abbreviations": {"HMe-amd": "N,N'-dimethylacetamidine, C4H10N2", "Me-amd": "N,N'-dimethylacetamidinate, C4H9N2"}, "about": "A calculated cycle of thermal atomic layer deposition (ALD), in growth on one face of the film itself, so it says nothing of nucleation on another material. Its values are calculated, and use a measurement only where they say so. The precursor and the process may never have been tried, and volatility wasn't calculated. * marks an adsorbed species, (g) a gas and (s) a solid. Formulas show which atoms are joined, and no multiple bonds.", "caveat": "In rev-vdW-DF2's tests of this slab with Cl, CO and an adatom, a finer k-mesh than the energies' moved an energy of adsorption by up to 0.01 eV (0.8%), a wider cell (where the site was the same) by 0.007 eV (0.4%), and more held layers by 0.01 eV (0.6%), where the percentages are of those energies' mean size. r²SCAN+rVV10 makes the clean slab a stronger magnet than rev-vdW-DF2 does (0.81 μB an atom against 0.65), and can stand apart on it: counted from CH₄ and H₂, it puts a C atom 0.48 eV higher, against at most 0.13 on the pure metals without spin.", "series": ["Thermal ALD on Ni(111) with Si2H6, in which the metal's precursor changes", "Thermal ALD on Ni(111) from Ni(Me-amd)2, in which the co-reactant changes", "Thermal ALD from Ni(Me-amd)2 and Si2H6, in which the film or its face changes"], "conditions": "Ni(Me-amd)2 at 10 Pa for 2 s, then Si2H6 at 100 Pa for 10 s, each followed by 5 s in vacuum.", "method": {"slab": "The slab was cut from the crystal at rev-vdW-DF2's lattice (a = 3.497 Å), and is 6.1 Å thick, with its lowest 50% of atoms held. It's a magnet in rev-vdW-DF2, with up to 0.7 μB on an atom, and the learned potentials that proposed its structures take no spin.", "dft": "Plane-wave PAW DFT in our DFT code. Each adsorbed fragment and each step was calculated alone on a slab about 11 to 14 Å wide. Learned potentials proposed poses and paths, and rev-vdW-DF2 gave the structures and the adsorbates' harmonic vibrations. r²SCAN+rVV10, optB88-vdW and RPBE are single points on those. optB88-vdW is close kin to rev-vdW-DF2, so their agreement shows little. RPBE has no dispersion, and can leave a molecule unbound on those structures, which acts as a false barrier to its landing, so its kinetics means little for bulky precursors.", "network": "The steps were listed by rule: the loss of each ligand, the scissions of small fragments, chosen transfers of H and of ligands, and the ways to volatile products. A step outside that list may be faster. A metal complex or silane that any of our cycles doses is taken only in the pose in which it lands, even where a step makes it on the face. Some have a form that is lower by 0.2 to about 2 eV, so such a step can be far too slow. A larger ligand breaks down only by the one or two routes that a rough search with the learned potential PET-MAD found easiest, and takes H in one order. That choice matters: for one Ru precursor, adding other cycles' carbon fragments cut the growth 7 to 600 times, and the precursor's own deposition thousands of times.", "rates": "Harmonic transition-state theory, on the adsorbates' own modes less a saddle's lowest, with those under 50 cm⁻¹ raised to that, and ideal gases with their full entropy. There's no tunnelling, and equivalent paths count once. Diffusion and a molecule's landing in its adsorbed state are assumed to have no barrier. An atom joins or leaves a solid, with no barrier, as a bare adatom. On a flat face a lone one usually lies well above the solid, so the last ligand may leave more easily at a real step or island. A metal atom can also do so with one of the face's O, as at a kink, and in a further run with one halogen. Either can give etching, which may or may not be real. Where DFT's layers of a compound film's own elements, or of Al or Zn, gather into islands, atoms also pass straight between those and the solids, which can speed etching as well as growth, though a step's values are a lone adatom's. Other atoms first have to leave theirs.", "simulation": "Our own mean-field rate equations, with 15 sites a nm² and nothing fitted to measurements, ran from the clean face for up to 100 cycles. Residues can go on building up for thousands, so even a growth that isn't marked as still changing may later fall, or stop. By-products never return, one with a metal, Si or B but no C or H leaves no faster than its vapour pressure in that functional allows (where it isn't also a reactant, and the calculated solids and 100 Pa of O2 can make it up; RPBE's is often many powers of ten above the others', and can give false etching), and the face keeps its structure. In a cycle, residues stay on top and block the face, and a solid that their chemical potentials favour is only noted. The precursor was also run by itself, on the steps that all its cycles on this face share, and once more with its metal's carbides, nitrides, oxides and phosphides free to grow and one atomic layer of the film within reach. Any carbon of its own can also become graphite, with no barrier, in a third such run, and in no other. In those three its own O, and its N except on a nitride, are crowded as its other fragments are. No other solid has a surface of its own, so the model can miss the growth of an oxide that ends a real window. The cycles ended sooner only where they repeated exactly, or were very slow to integrate. Any others are marked as still changing if their deposit varied by over 5% plus 0.005 atoms a nm² in the last 30, unless they swing. A swing's mean can depend on the time steps. Si or B that nothing takes up stays adsorbed, so its dose limits itself by assumption. Bare foreign adatoms that are under 1e-20 a site name no solid, unless the face also holds islands of them, or bare carbon chains.", "crowding": "A fragment's binding weakens as in DFT's layers of it, or of one with the same two or more atoms other than H, and steeply beyond the densest, which a small cell can make too sharp for a large ligand. Any other, and NH3, is raised by the layer's spreading pressure times its van der Waals footprint, and if it's volatile by at most its binding. Any attraction in DFT's layers is left out, unless single atoms gather into islands. A gas with a calculated vapour pressure counts as volatile above 1e-4 Pa, a sharp switch that can itself start or stop the growth. Only this cycle's own layers lend their curves, so another cycle on this face may crowd the same fragment differently. A molecule that may lie on top of the layer takes almost no room, so one that evaporates slowly can pile up past a layer. A metal complex's saddle is raised as its reactants are, and any other by the mean of its two sides. There are no hydrogen bonds between unlike species, so NH3 and H2O are hindered too much. In 5678 of our rev-vdW-DF2 calculations of a fragment or a saddle in a layer of another, made after this rule was chosen, the mean rise was 0.52 eV, and 0.80 eV by this rule, whose mean error was 0.50 eV (77% of the rises' mean size). 40% of those layers were of O, CO, Cl or F, and 75% on pure metals. A full layer can jam, since a step's products need their whole size in it, which can give a false lack of growth. Growth can be very sensitive to those sizes: making one residue 7% smaller cut one cycle's a hundredfold, and giving fragments that differ only in H their own sizes, in place of one, moved some onsets by over 200 K, in several functionals alike. The model also assumes that H crowds only H, that bare metal atoms crowd only each other, that a co-reactant's own O, N, halogen, Si, B, Al or Zn species crowd only each other (but for O beside a halide or oxide precursor), and that all the rest crowd each other. In DFT's layers those groups do crowd each other. The assumption stands in for a real layer's defects and for reactions on top of it, so the groups' amounts can add up to more than a real face holds. One further run has a single group. Where a layer was calculated in two cells, and its lone fragment binds more strongly in the wider one than in the narrower, that gain is left out, as is any smaller repulsion."}, "checks_against_measurements": ["This model missed our pass mark against published processes (70% of each outcome right, and temperatures within 50 K, better than guessing their median and 75% in order). So did an earlier version, whose cases guided its changes. It ran at its own doses, on flat faces, and is fitted to no case, but wasn't built blind to any. Growth counted, self-limited or not, at any temperature that the paper tried, unless one foreign solid stayed favoured. The figures are rev-vdW-DF2's. Its new cases are too few for a pass. Of 6 processes that grew the metal, it grew it in 3, but all of those are just old cases with one more dose. In 6 that grew an oxide or a nitride, it grew no metal, but nothing else either. For 7 precursors, its temperatures of decomposition were a mean 219 K from the published ones (42% of the absolute temperature; +162 K with its sign), or 120 K (23%; +40 K) if their carbon can become graphite, against 85 K for guessing their median. Many of the published ones are only upper bounds, and one is disputed. On the old cases, which are no test of the changes, it grew the metal in 19 of the 24 that did (RPBE in 4, and rev-vdW-DF2 in 2 if every adsorbate crowds every other), and wrongly in 3 of the 11 that didn't. It was off by 78 K (16%; +58 K) in 18 lowest reported temperatures of growth, against 47 K for guessing, and by 267 K (50%; +255 K) in 8 of decomposition, or 126 K (24%; +37 K) with graphite, against 86 K. Temperatures outside 50 to 650 °C count as those ends, and without graphite 9 of the 15 precursors didn't decompose below 650 °C. Most of the processes that grew the metal burn the ligands of Ru, Rh or Ir, and none confirms the model's growth from a chloride, or of a silicide or an aluminide.", "The model also missed our pass mark on published processes for Co, Cu, Ni, Pt, W and four nitrides, with no silicide or aluminide among them. They were listed beforehand, but the model was then changed after runs on closely related cycles, and a few weren't calculated. In rev-vdW-DF2 it grew the metal in 13 of 15 that did (7 if every adsorbate crowds every other, and 4 in RPBE), though two of those were only a Cu precursor's own decomposition. The count stayed at 13 until more of nitrogen's steps were added, which made it 14, but that came after these results had been seen, so the gain is no test. It grew the metal in just 2 of 12 more that had been set aside as poorer tests. It grew a conducting nitride in 2 of 10 that did, and only from 450 °C. Of 28 that gave an oxide, another nitride or nothing, it wrongly grew the conductor in 11 (4 with that crowding), and nothing in 14. With O₂ or O₃ as the only co-reactant, all 12 processes of Co, Cu, Ni and W really gave oxides, but it gave the metal in 7. It was off by a mean 122 K (23% of the absolute temperature; +89 K with its sign) in 11 lowest reported temperatures of growth, most of all on the nitrides, against 79 K for guessing their median. In 11 temperatures of decomposition, many only bounds and none on Cu or Ni, it was off by 264 K (51%; +264 K), or 135 K (26%; +84 K) with graphite, against 66 K. Those figures count as 650 °C the 2 that didn't grow below that, and the 7 that didn't decompose (1 with graphite).", "Against the tabulated enthalpies of 26 whole reactions of 12 precursors (halides, carbonyls and RuO₄), for each molecule of precursor, the mean absolute error was 1.57 eV (47% of the mean size) in rev-vdW-DF2, 1.59 (47%) in r²SCAN+rVV10, 1.94 (57%) in optB88-vdW and 1.76 (52%) in RPBE. Every one was too far uphill in every method, so the methods' spread doesn't show this error. VASP repeated three of them in all but RPBE, and was a further 0.05 to 0.36 eV uphill (2% to 13% of the error). In rev-vdW-DF2, 93 differences between them of over 0.3 eV (5.1 on average) were 15% off, and 95% had the right sign. So rev-vdW-DF2 missed our pass mark (0.5 eV and 15%). For 3 that burn two precursors' ligands, the mean absolute error was 5.53 eV (8.9% of the mean size) in rev-vdW-DF2, 4.46 (7.1%) in r²SCAN+rVV10, 5.67 (9.1%) in optB88-vdW and 4.88 (7.8%) in RPBE. So rev-vdW-DF2 missed our pass mark (the same).", "Against 15 barriers of small molecules on Ru, Rh, Ir and NiAl, derived from measurements (three are those of functionals that match molecular beams, one of them RPBE), the mean absolute error was 0.41 eV (46% of the mean size) in rev-vdW-DF2, 0.50 (55%) in r²SCAN+rVV10, 0.35 (39%) in optB88-vdW and 0.16 (18%) in RPBE. On average rev-vdW-DF2 put the 7 from the gas 0.56 eV (77%) too low, the 5 splittings on the surface 0.29 eV (31%) too low and the 3 recombinations 0.28 eV (22%) too high. In rev-vdW-DF2, 29 differences between them of over 0.2 eV (0.87 on average) were 58% off, and 86% had the right sign. So rev-vdW-DF2 missed our pass mark (0.2 eV and 25%, with differences under 50% off and 85% right in sign). RPBE met it. Trends between faces are barely tested. No measured case had a halogen, a precursor or a large ligand, or was on Mo or a silicide.", "Against 9 binding energies of H, O and small molecules on Ru, Rh and Ir, derived from measurements, the mean absolute error was 0.33 eV (29% of the mean size) in rev-vdW-DF2, 0.49 (43%) in r²SCAN+rVV10, 0.33 (29%) in optB88-vdW and 0.29 (25%) in RPBE. In rev-vdW-DF2, all of them were too strong. RPBE's error is mostly that of NH₃ and two alkanes, which it binds too weakly or not at all. In rev-vdW-DF2, 7 differences between them of over 0.2 eV (0.61 on average) were 25% off, and 100% had the right sign. So rev-vdW-DF2 missed our pass mark (0.2 eV and 25%, with differences under 50% off and 85% right in sign). Trends between faces are barely tested. No measured case had a halogen, a precursor or a large ligand, or was on Mo or a compound."], "this_network": {"fragments": 82, "steps": {"with a saddle": 112, "with no saddle on their lowest proposed path": 3, "with an estimated top": 5, "dropped, since a fragment of theirs falls apart by itself": 3}, "layers": 15}, "how_steps_are_given": "Each functional's list is the reaction energy and the barrier (electronic, in eV), and log10 of the rate constant per second at 200, 300 and 400 °C. All are for the bare face, and count from reactants that lie apart, so crowding changes them. A rate is the constant times each reactant's coverage, and a landing's is for one site at its dose's pressure. The bonds and the prefactor are rev-vdW-DF2's, and the prefactor goes with the electronic barrier at 300 °C. The lists of fastest steps rank only scissions, chosen transfers and desorption, and not additions or most other reverse steps, which may be faster.", "cycle": {"simulation": "rev-vdW-DF2's at 400 °C", "outcome": "no growth of Ni, with solid SiC favoured", "route": "A closed route for one unit of film, which doesn't run at any useful rate. It's pieced together from the commonest steps in any of that simulation's cycles, with a preference for taking up a co-reactant and for ordinary by-products.", "net": {"reaction": "Ni(Me-amd)2(g) + 3/5 Si2H6(g) → Ni(s) + 6/5 [CH3][N]1[SiH]2[N]([CH3])[C]12[CH3](g) + 4/5 C2H6(g) + 8/5 CH2NH(g)", "electronic energy, and free energy at 200, 300 and 400 °C with each gas at 1 bar, in eV": {"rev-vdW-DF2": [0.36, -1.14, -1.46, -1.76], "r²SCAN+rVV10": [-0.87, -1.19, -1.5], "optB88-vdW": [0.41, -1.09, -1.4, -1.71], "RPBE": [-0.02, -1.51, -1.83, -2.14]}, "by_other_methods": {"about": "Enthalpy at 298 K, partly from measurement. The gases and the solid's free atoms are in each method, in Gaussians, with rev-vdW-DF2's vibrations. The atoms condense by their elements' measured enthalpies of sublimation (CRC Handbook, 2000), and a compound forms from its elements in rev-vdW-DF2. It has no spin–orbit coupling, whose lowering of a heavy atom would put deposition further downhill. No rate or simulation uses it. Against the tabulated enthalpies of 12 reductions of gaseous halides and oxides by H₂, the mean absolute error was 0.46 eV (20% of the mean size) in ωB97M-V, 0.55 (23%) in ωB97M(2) and 0.35 (15%) in CCSD(T). So ωB97M-V missed our pass mark (0.5 eV and 15%). On the 26 reactions by which the slabs' methods were checked, the mean absolute error was 0.72 eV (21% of the mean size) in ωB97M-V, 0.85 (25%) in ωB97M(2) and 0.32 (9.4%) in CCSD(T). On the 3 that burn ligands, the mean absolute error was 1.68 eV (2.7% of the mean size) in ωB97M-V, 1.68 (2.7%) in ωB97M(2) and 0.32 (2.1%) in CCSD(T) (on the 1 that gave a value). No scored case had Rh or Ir. The double hybrid ωB97M(2) can break down on Ni and Co complexes: it gives 4.0 eV for Ni(CO)4 → Ni + 4 CO, over twice CCSD(T)'s 1.9. No scored case had Co.", "enthalpy_at_25_°C_eV": {"CCSD(T)": 0.66, "ωB97M-V": 0.01, "ωB97M(2)": 1.01}}}, "doses": [{"dose": "Ni(Me-amd)2", "sum": "Ni(Me-amd)2(g) + 2/5 C2* + 6/5 Si* → Ni(s) + 6/5 [CH3][N]1[SiH]2[N]([CH3])[C]12[CH3](g) + 8/5 CH2NH(g) + 6/5 CHC*", "steps": [{"step": "Ni(Me-amd)2(g) → Ni(Me-amd)2*", "rev-vdW-DF2": [-3.37, 0.0, 3.7, 3.7, 3.7], "r²SCAN+rVV10": [-3.81, 0.0, 3.7, 3.7, 3.7], "optB88-vdW": [-3.37, 0.0, 3.7, 3.7, 3.7], "RPBE": [0.29, 0.29, -11.0, -10.4, -9.9]}, {"step": "Ni(Me-amd)2* → Ni(CH3NC(CH3)NCH2)(Me-amd)* + H*", "times": "4/5", "rev-vdW-DF2": [-0.22, 0.6, 8.1, 9.0, 9.6], "r²SCAN+rVV10": [-0.15, 0.65, 7.5, 8.5, 9.2], "optB88-vdW": [-0.14, 0.7, 7.0, 8.1, 8.9], "RPBE": [-0.05, 0.75, 6.5, 7.7, 8.5], "bonds_at_the_saddle": "C–H 1.52 Å", "log10_prefactor": 14.3}, {"step": "Ni(CH3NC(CH3)NCH2)(Me-amd)* → Ni(Me-amd)* + CH3NC(CH3)NCH2*", "times": "4/5", "note": "Its top is the highest of several saddles.", "rev-vdW-DF2": [0.31, 0.99, 4.6, 6.4, 7.7], "r²SCAN+rVV10": [0.08, 0.76, 7.0, 8.5, 9.5], "optB88-vdW": [0.18, 0.97, 4.9, 6.7, 7.9], "RPBE": [-0.65, 0.55, 9.3, 10.3, 11.1], "bonds_at_the_saddle": "Ni–N 2.63 Å", "log10_prefactor": 15.2}, {"step": "Ni(Me-amd)2* → Ni(Me-amd)* + Me-amd*", "times": "1/5", "rev-vdW-DF2": [0.27, 0.94, 5.5, 7.3, 8.5], "r²SCAN+rVV10": [0.03, 0.78, 7.2, 8.7, 9.7], "optB88-vdW": [0.16, 0.85, 6.5, 8.1, 9.2], "RPBE": [-0.67, 0.32, 12.1, 12.7, 13.1], "bonds_at_the_saddle": "Ni–N 2.97 Å", "log10_prefactor": 15.6}, {"step": "Ni(Me-amd)* → Ni* + Me-amd*", "rev-vdW-DF2": [0.19, 0.41, 8.8, 9.5, 10.0], "r²SCAN+rVV10": [0.18, 0.51, 7.7, 8.6, 9.3], "optB88-vdW": [0.21, 0.4, 8.9, 9.6, 10.1], "RPBE": [0.19, 0.33, 9.6, 10.2, 10.6], "bonds_at_the_saddle": "Ni–N 3.47 Å", "log10_prefactor": 13.1}, {"step": "CH3NC(CH3)NCH2* → CH3NC(CH3)NCH* + H*", "times": "4/5", "rev-vdW-DF2": [-0.09, 0.57, 8.6, 9.4, 10.0], "r²SCAN+rVV10": [-0.03, 0.6, 8.2, 9.1, 9.8], "optB88-vdW": [0.01, 0.68, 7.4, 8.5, 9.2], "RPBE": [0.04, 0.68, 7.4, 8.5, 9.2], "bonds_at_the_saddle": "C–H 1.62 Å", "log10_prefactor": 14.4}, {"step": "CH3NC(CH3)NCH* → CH3NC(CH3)NC* + H*", "times": "4/5", "rev-vdW-DF2": [-0.38, 0.49, 9.2, 9.9, 10.4], "r²SCAN+rVV10": [-0.22, 0.64, 7.6, 8.6, 9.3], "optB88-vdW": [-0.38, 0.5, 9.0, 9.8, 10.3], "RPBE": [-0.53, 0.31, 11.1, 11.5, 11.7], "bonds_at_the_saddle": "C–H 1.45 Å", "log10_prefactor": 14.2}, {"step": "CH3NC(CH3)NC* → CH2NC(CH3)NC* + H*", "times": "4/5", "rev-vdW-DF2": [0.06, 0.78, 5.8, 6.9, 7.8], "r²SCAN+rVV10": [0.16, 0.83, 5.2, 6.5, 7.4], "optB88-vdW": [0.13, 0.89, 4.6, 6.0, 6.9], "RPBE": [0.33, 1.03, 3.2, 4.8, 5.9], "bonds_at_the_saddle": "C–H 1.54 Å", "log10_prefactor": 13.8}, {"step": "CH2NC(CH3)NC* → CHNC(CH3)NC* + H*", "times": "4/5", "rev-vdW-DF2": [-0.18, 0.5, 9.0, 9.7, 10.2], "r²SCAN+rVV10": [-0.24, 0.44, 9.7, 10.3, 10.7], "optB88-vdW": [-0.07, 7.7, 8.7, 9.4], "RPBE": [-0.06, 0.67, 7.2, 8.3, 9.0], "bonds_at_the_saddle": "C–H 1.64 Å", "log10_prefactor": 14.1}, {"step": "CHNC(CH3)NC* → CNC(CH3)NC* + H*", "times": "4/5", "rev-vdW-DF2": [-0.72, 0.18, 13.0, 13.1, 13.1], "r²SCAN+rVV10": [-0.7, 0.17, 13.0, 13.1, 13.1], "optB88-vdW": [-0.7, 0.22, 12.5, 12.8, 12.9], "RPBE": [-0.85, 0.03, 13.0, 13.1, 13.1], "bonds_at_the_saddle": "C–H 1.44 Å", "log10_prefactor": 14.6}, {"step": "CNC(CH3)NC* → CNC(CH2)NC* + H*", "times": "4/5", "rev-vdW-DF2": [0.64, 1.73, -4.0, -1.2, 0.9], "r²SCAN+rVV10": [0.63, 1.79, -4.7, -1.7, 0.4], "optB88-vdW": [0.65, 1.74, -4.2, -1.3, 0.8], "RPBE": [0.76, 2.08, -7.8, -4.3, -1.8], "bonds_at_the_saddle": "C–H 1.83 Å", "log10_prefactor": 14.0}, {"step": "CNC(CH2)NC* → CH2CNC* + CN*", "times": "4/5", "rev-vdW-DF2": [0.76, 1.44, -1.5, 1.1, 2.8], "r²SCAN+rVV10": [0.4, 1.38, -0.8, 1.6, 3.3], "optB88-vdW": [0.84, 1.5, -2.1, 0.6, 2.4], "RPBE": [1.3, 1.95, -6.9, -3.4, -0.9], "bonds_at_the_saddle": "C–N 1.92 Å", "log10_prefactor": 13.8}, {"step": "CH2CNC* → CH2C* + CN*", "times": "4/5", "rev-vdW-DF2": [-0.59, 0.42, 9.3, 10.0, 10.6], "r²SCAN+rVV10": [-0.79, 0.41, 9.4, 10.2, 10.7], "optB88-vdW": [-0.61, 0.4, 9.5, 10.2, 10.7], "RPBE": [-0.59, 0.4, 9.5, 10.3, 10.8], "bonds_at_the_saddle": "N–C 1.84 Å", "log10_prefactor": 13.7}, {"step": "CH2C* → CHC* + H*", "times": "4/5", "rev-vdW-DF2": [-0.03, 0.84, 5.4, 6.7, 7.6], "r²SCAN+rVV10": [-0.11, 0.75, 6.3, 7.5, 8.3], "optB88-vdW": [0.08, 0.96, 4.1, 5.6, 6.7], "RPBE": [0.16, 1.01, 3.6, 5.2, 6.4], "bonds_at_the_saddle": "C–H 1.34 Å", "log10_prefactor": 14.1}, {"step": "C2* + H* → CHC*", "times": "2/5", "rev-vdW-DF2": [-0.51, 0.79, 5.5, 6.9, 7.9], "r²SCAN+rVV10": [-0.42, 0.86, 4.7, 6.3, 7.4], "optB88-vdW": [-0.53, 0.82, 5.1, 6.6, 7.6], "RPBE": [-0.57, 0.78, 5.6, 7.0, 7.9], "bonds_at_the_saddle": "C–H 1.46 Å", "log10_prefactor": 13.8}, {"step": "CN* + H* → CNH*", "times": "8/5", "rev-vdW-DF2": [0.0, 1.05, 3.2, 5.1, 6.5], "r²SCAN+rVV10": [0.34, 1.23, 1.3, 3.5, 5.1], "optB88-vdW": [-0.05, 1.04, 3.3, 5.2, 6.5], "RPBE": [-0.26, 0.92, 4.6, 6.3, 7.5], "bonds_at_the_saddle": "N–H 1.38 Å", "log10_prefactor": 14.3}, {"step": "CNH* + H* → CHNH*", "times": "8/5", "rev-vdW-DF2": [0.16, 0.97, 2.0, 3.9, 5.2], "r²SCAN+rVV10": [0.0, 0.93, 2.4, 4.2, 5.5], "optB88-vdW": [0.17, 0.98, 1.9, 3.8, 5.1], "RPBE": [0.3, 0.93, 2.4, 4.2, 5.4], "bonds_at_the_saddle": "C–H 1.35 Å", "log10_prefactor": 12.4}, {"step": "CHNH* + H* → CH2NH*", "times": "8/5", "rev-vdW-DF2": [0.39, 0.66, 6.1, 7.3, 8.2], "r²SCAN+rVV10": [0.32, 0.61, 6.6, 7.8, 8.6], "optB88-vdW": [0.68, 5.9, 7.2, 8.1], "RPBE": [0.31, 0.64, 6.3, 7.5, 8.4], "bonds_at_the_saddle": "C–H 1.58 Å", "log10_prefactor": 13.1}, {"step": "CH2NH* → CH2NH(g)", "times": "8/5", "rev-vdW-DF2": [1.35, 1.35, 3.6, 6.0, 7.7], "r²SCAN+rVV10": [1.62, 1.62, 0.7, 3.6, 5.6], "optB88-vdW": [1.24, 1.24, 4.8, 7.0, 8.5], "RPBE": [0.4, 0.4, 13.0, 13.1, 13.1], "log10_prefactor": 17.9}, {"step": "Si* + H* → SiH*", "times": "6/5", "rev-vdW-DF2": [0.17, 0.76, 5.3, 6.7, 7.7], "r²SCAN+rVV10": [0.13, 0.72, 5.7, 7.0, 8.0], "optB88-vdW": [0.14, 0.73, 5.6, 7.0, 7.9], "RPBE": [0.06, 0.68, 6.1, 7.4, 8.3], "bonds_at_the_saddle": "Si–H 1.54 Å", "log10_prefactor": 13.4}, {"step": "Me-amd* + SiH* → SiHN(C(CH3)(NCH3))(CH3)*", "times": "6/5", "rev-vdW-DF2": [0.04, 0.25, 9.8, 10.3, 10.6], "r²SCAN+rVV10": [0.09, 0.35, 8.8, 9.4, 9.9], "optB88-vdW": [0.02, 0.22, 10.1, 10.6, 10.9], "RPBE": [0.02, 0.22, 10.1, 10.5, 10.8], "bonds_at_the_saddle": "N–Si 2.54 Å", "log10_prefactor": 12.5}, {"step": "SiHN(C(CH3)(NCH3))(CH3)* → cyclo[C(CH3)N(CH3)SiHN(CH3)]*", "times": "6/5", "rev-vdW-DF2": [0.6, 6.6, 7.7, 8.4], "r²SCAN+rVV10": [0.55, 0.75, 5.0, 6.3, 7.3], "optB88-vdW": [0.42, 0.69, 5.6, 6.9, 7.7], "RPBE": [0.56, 0.86, 3.8, 5.4, 6.4], "bonds_at_the_saddle": "N–Si 2.13 Å", "log10_prefactor": 12.9}, {"step": "cyclo[C(CH3)N(CH3)SiHN(CH3)]* → [CH3][N]1[SiH]2[N]([CH3])[C]12[CH3]*", "times": "6/5", "note": "In DFT further bonds parted beyond its top.", "rev-vdW-DF2": [0.0, 13.0, 13.1, 13.1], "r²SCAN+rVV10": [0.0, 13.0, 13.1, 13.1], "optB88-vdW": [-0.61, 0.0, 13.0, 13.1, 13.1], "RPBE": [-1.39, 0.0, 13.0, 13.1, 13.1], "bonds_at_the_saddle": "Si–C 2.58 Å", "log10_prefactor": 13.1}, {"step": "[CH3][N]1[SiH]2[N]([CH3])[C]12[CH3]* → [CH3][N]1[SiH]2[N]([CH3])[C]12[CH3](g)", "times": "6/5", "rev-vdW-DF2": [3.61, 3.61, -19.9, -13.4, -8.8], "r²SCAN+rVV10": [3.9, 3.9, -23.0, -15.9, -10.9], "optB88-vdW": [3.55, 3.55, -19.2, -12.8, -8.3], "RPBE": [2.44, 2.44, -7.5, -3.1, 0.0], "log10_prefactor": 18.4}, {"step": "Ni* → Ni(s)", "reaction_energy_eV": {"rev-vdW-DF2": -1.17, "r²SCAN+rVV10": -1.26, "optB88-vdW": -1.11, "RPBE": -1.05}}]}, {"dose": "Si2H6", "sum": "3/5 Si2H6(g) + 6/5 CHC* → 4/5 C2H6(g) + 2/5 C2* + 6/5 Si*", "steps": [{"step": "Si2H6(g) → SiH2* + SiH* + 3 H*", "times": "3/5", "note": "No minimum was found for Si2H6*, whose pieces stand for it.", "rev-vdW-DF2": [-4.38, 0.0, 5.0, 5.0, 4.9], "r²SCAN+rVV10": [-4.53, 0.0, 5.0, 5.0, 4.9], "optB88-vdW": [-4.01, 0.0, 5.0, 5.0, 4.9], "RPBE": [-2.87, 0.0, 5.0, 5.0, 4.9]}, {"step": "CHC* → C2* + H*", "times": "2/5", "rev-vdW-DF2": [0.51, 1.3, 1.0, 3.1, 4.7], "r²SCAN+rVV10": [0.42, 1.28, 1.2, 3.3, 4.8], "optB88-vdW": [0.53, 1.35, 0.4, 2.6, 4.2], "RPBE": [0.57, 1.35, 0.4, 2.7, 4.3], "bonds_at_the_saddle": "C–H 1.46 Å", "log10_prefactor": 14.5}, {"step": "SiH2* → SiH* + H*", "times": "3/5", "rev-vdW-DF2": [-0.33, 0.0, 13.0, 13.1, 13.1], "r²SCAN+rVV10": [-0.24, 0.04, 13.0, 13.1, 13.1], "optB88-vdW": [-0.32, 0.02, 13.0, 13.1, 13.1], "RPBE": [-0.28, 0.02, 13.0, 13.1, 13.1], "bonds_at_the_saddle": "Si–H 2.00 Å", "log10_prefactor": 13.1}, {"step": "SiH* → Si* + H*", "times": "6/5", "rev-vdW-DF2": [-0.17, 0.58, 7.3, 8.3, 9.0], "r²SCAN+rVV10": [-0.13, 0.59, 7.2, 8.2, 9.0], "optB88-vdW": [-0.14, 0.59, 7.2, 8.3, 9.0], "RPBE": [-0.06, 6.9, 8.0, 8.7], "bonds_at_the_saddle": "Si–H 1.54 Å", "log10_prefactor": 13.4}, {"step": "CHC* + H* → CH2C*", "times": "4/5", "rev-vdW-DF2": [0.03, 0.87, 3.9, 5.5, 6.7], "r²SCAN+rVV10": [0.11, 0.86, 4.0, 5.6, 6.7], "optB88-vdW": [-0.08, 0.89, 3.7, 5.4, 6.5], "RPBE": [-0.16, 0.84, 4.2, 5.8, 6.9], "bonds_at_the_saddle": "C–H 1.34 Å", "log10_prefactor": 13.2}, {"step": "CH2C* + H* → CH3C*", "times": "4/5", "rev-vdW-DF2": [-0.23, 0.68, 6.0, 7.3, 8.2], "r²SCAN+rVV10": [-0.14, 0.71, 5.6, 6.9, 7.9], "optB88-vdW": [-0.28, 0.71, 5.6, 7.0, 7.9], "RPBE": [-0.43, 0.68, 6.0, 7.2, 8.1], "bonds_at_the_saddle": "C–H 1.57 Å", "log10_prefactor": 13.2}, {"step": "CH3C* + H* → CH3CH*", "times": "4/5", "rev-vdW-DF2": [0.63, 0.78, 4.7, 6.2, 7.3], "r²SCAN+rVV10": [0.53, 0.74, 5.2, 6.6, 7.6], "optB88-vdW": [0.79, 4.6, 6.1, 7.2], "RPBE": [0.59, 0.77, 4.9, 6.3, 7.4], "bonds_at_the_saddle": "C–H 1.58 Å", "log10_prefactor": 13.1}, {"step": "CH3CH* + H* → C2H5*", "times": "4/5", "rev-vdW-DF2": [0.27, 0.69, 5.9, 7.2, 8.2], "r²SCAN+rVV10": [0.15, 0.66, 6.2, 7.5, 8.4], "optB88-vdW": [0.22, 0.69, 5.9, 7.2, 8.1], "RPBE": [0.19, 0.67, 6.1, 7.4, 8.3], "bonds_at_the_saddle": "C–H 1.61 Å", "log10_prefactor": 13.3}, {"step": "C2H5* + H* → C2H6*", "times": "4/5", "rev-vdW-DF2": [-0.05, 0.66, 6.3, 7.6, 8.5], "r²SCAN+rVV10": [0.05, 0.83, 4.4, 6.1, 7.2], "optB88-vdW": [-0.21, 0.6, 7.0, 8.2, 9.0], "RPBE": [-0.59, 0.48, 8.3, 9.2, 9.9], "bonds_at_the_saddle": "C–H 1.59 Å", "log10_prefactor": 13.4}, {"step": "C2H6* → C2H6(g)", "times": "4/5", "rev-vdW-DF2": [0.24, 0.24, 11.7, 12.0, 12.2], "r²SCAN+rVV10": [0.3, 0.3, 11.0, 11.4, 11.7], "optB88-vdW": [0.3, 0.3, 11.0, 11.4, 11.7], "RPBE": [-0.17, 0.0, 13.0, 13.1, 13.1], "log10_prefactor": 14.1}]}]}, "competing_reactions": {"fastest_steps_of_each_reactant_and_ligand": {"Ni(Me-amd)2*": [{"step": "Ni(Me-amd)2* → Ni(CH3NC(CH3)NCH2)(Me-amd)* + H*", "values": "as above"}, {"step": "Ni(Me-amd)2* → Ni(Me-amd)* + Me-amd*", "values": "as above"}, {"step": "Ni(Me-amd)2* + H* → Ni(Me-amd)* + HMe-amd*", "note": "Its top is the highest of several saddles.", "rev-vdW-DF2": [0.55, 1.54, -0.5, 2.4, 4.4], "r²SCAN+rVV10": [0.49, 1.59, -1.0, 2.0, 4.0], "optB88-vdW": [0.45, 1.5, -0.1, 2.7, 4.7], "RPBE": [-0.2, 1.07, 4.5, 6.5, 7.9], "bonds_at_the_saddle": "Ni–N 1.96 Å, N–H 1.43 Å", "log10_prefactor": 15.9}, {"step": "Ni(Me-amd)2* → Ni(Me-amd)2(g)", "rev-vdW-DF2": [3.37, 3.37, -11.2, -5.0, -0.6], "r²SCAN+rVV10": [3.81, 3.81, -15.9, -8.9, -4.0], "optB88-vdW": [3.37, 3.37, -11.2, -5.0, -0.7], "RPBE": [-0.29, 0.0, 13.0, 13.1, 13.1], "log10_prefactor": 24.6}], "Me-amd*": [{"step": "Me-amd* → CH3NC(CH3)NCH2* + H*", "rev-vdW-DF2": [-0.19, 0.55, 8.7, 9.5, 10.1], "r²SCAN+rVV10": [-0.1, 0.64, 7.8, 8.7, 9.4], "optB88-vdW": [-0.12, 0.65, 7.6, 8.6, 9.3], "RPBE": [-0.04, 0.69, 7.3, 8.3, 9.1], "bonds_at_the_saddle": "C–H 1.52 Å", "log10_prefactor": 14.4}]}, "the_precursor_alone": {"about": "One dose and purge of the precursor on the clean face at 400 °C, in rev-vdW-DF2's simulation.", "gases_given_off_less_taken_up_per_nm2": {"H2(g)": 17, "HCN(g)": 9.5, "Ni(Me-amd)2(g)": -2.4, "C2H2(g)": 0.02}, "left_on_each_nm2": {"C2*": 4.7, "C*": 0.093}, "one_of_its_routes": "Ni(Me-amd)2(g) → Ni(s) + 4 HCN(g) + 7 H2(g) + 2 C2*", "steps": [{"step": "Ni(Me-amd)2(g) → Ni(Me-amd)2*", "values": "as above"}, {"step": "Ni(Me-amd)2* → Ni(CH3NC(CH3)NCH2)(Me-amd)* + H*", "values": "as above"}, {"step": "Ni(CH3NC(CH3)NCH2)(Me-amd)* → Ni(Me-amd)* + CH3NC(CH3)NCH2*", "values": "as above"}, {"step": "Ni(Me-amd)* → Ni* + Me-amd*", "values": "as above"}, {"step": "Me-amd* → CH3NC(CH3)NCH2* + H*", "values": "as above"}, {"step": "CH3NC(CH3)NCH2* → CH3NC(CH3)NCH* + H*", "times": "2", "values": "as above"}, {"step": "CH3NC(CH3)NCH* → CH3NC(CH3)NC* + H*", "times": "2", "values": "as above"}, {"step": "CH3NC(CH3)NC* → CH2NC(CH3)NC* + H*", "times": "2", "values": "as above"}, {"step": "CH2NC(CH3)NC* → CHNC(CH3)NC* + H*", "times": "2", "values": "as above"}, {"step": "CHNC(CH3)NC* → CNC(CH3)NC* + H*", "times": "2", "values": "as above"}, {"step": "CNC(CH3)NC* → CNC(CH2)NC* + H*", "times": "2", "values": "as above"}, {"step": "CNC(CH2)NC* → CH2CNC* + CN*", "times": "2", "values": "as above"}, {"step": "CH2CNC* → CH2C* + CN*", "times": "2", "values": "as above"}, {"step": "CH2C* → CHC* + H*", "times": "2", "values": "as above"}, {"step": "CHC* → C2* + H*", "times": "2", "values": "as above"}, {"step": "CN* + H* → HCN*", "times": "4", "rev-vdW-DF2": [-0.07, 1.0, 3.3, 5.2, 6.5], "r²SCAN+rVV10": [0.06, 1.1, 2.3, 4.3, 5.7], "optB88-vdW": [-0.07, 1.02, 3.1, 5.0, 6.3], "RPBE": [-0.09, 1.0, 3.3, 5.2, 6.5], "bonds_at_the_saddle": "C–H 1.66 Å", "log10_prefactor": 13.9}, {"step": "HCN* → HCN(g)", "times": "4", "rev-vdW-DF2": [1.7, 1.7, -0.9, 2.2, 4.3], "r²SCAN+rVV10": [1.92, 1.92, -3.2, 0.3, 2.7], "optB88-vdW": [1.55, 1.55, 0.7, 3.5, 5.4], "RPBE": [0.83, 0.83, 8.3, 9.8, 10.8], "log10_prefactor": 17.1}, {"step": "2 H* → H2*, with no saddle by assumption", "times": "7", "note": "Many starts of H2* fell apart as they relaxed on the learned potential PET-MAD, so the simulation lets it split and rejoin with no saddle, beside any path that has one. DFT didn't test that.", "reaction_energy_eV": {"rev-vdW-DF2": 0.82, "r²SCAN+rVV10": 0.85, "optB88-vdW": 0.79, "RPBE": 0.76}}, {"step": "H2* → H2(g)", "times": "7", "rev-vdW-DF2": [0.26, 0.26, 11.8, 12.2, 12.4], "r²SCAN+rVV10": [0.35, 0.35, 10.9, 11.4, 11.7], "optB88-vdW": [0.2, 0.2, 12.5, 12.7, 12.9], "RPBE": [0.0, 0.0, 13.0, 13.1, 13.1], "log10_prefactor": 14.4}, {"step": "Ni* → Ni(s)", "values": "as above"}]}, "by_thermodynamics": {"about": "Each reactant's most favourable overall reaction by itself or with the film, whatever its rate, among the calculated solids and this network's gases, by rev-vdW-DF2's free energy at 300 °C.", "Ni(Me-amd)2": {"reaction": "Ni(Me-amd)2(g) → Ni(s) + 7/2 C(s) + 2 N2(g) + 9/2 CH4(g)", "electronic energy, and free energy at 200, 300 and 400 °C with each gas at 1 bar, in eV": {"rev-vdW-DF2": [-3.62, -7.42, -8.11, -8.79], "r²SCAN+rVV10": [-3.66, -7.45, -8.15, -8.83], "optB88-vdW": [-3.75, -7.54, -8.24, -8.92], "RPBE": [-4.39, -8.19, -8.88, -9.56]}, "agreement": "The functionals agree on the sign at 300 °C, where they differ by up to 0.77 eV, or 9% of its mean size."}, "Si2H6": {"reaction": "6 Ni(s) + Si2H6(g) → 2 Ni3Si(s) + 3 H2(g)", "electronic energy, and free energy at 200, 300 and 400 °C with each gas at 1 bar, in eV": {"rev-vdW-DF2": [-4.14, -5.17, -5.36, -5.56], "r²SCAN+rVV10": [-4.04, -5.07, -5.26, -5.46], "optB88-vdW": [-3.61, -4.63, -4.82, -5.02], "RPBE": [-3.56, -4.58, -4.77, -4.97]}, "agreement": "The functionals agree on the sign at 300 °C, where they differ by up to 0.59 eV, or 12% of its mean size."}}, "decomposition_in_the_gas": {"method": "Single points in Gaussian bases in our DFT code, on PBE0-D3(BJ) structures, for the single steps that a search with the learned potential OrbMol-v2 found likeliest. Saddles have transition-state theory's rates, and bonds that break without one a ceiling, from rejoining at every collision. The rates are for 10 Pa of the vapour in 100 Pa of N2, and are forward ones alone, so less is lost where the products rejoin. Surfaces, chains and routes of several steps aren't counted, and can be far faster. Against 5 measured rates of silanes' and aluminium alkyls' eliminations at high pressure, the rates were off by a mean factor of 18.1 in ωB97M-V, 19.8 in PBE0-D3(BJ) and 86.0 in r²SCAN-D4. As free-energy barriers, in ωB97M-V, 8 differences between them of over 0.2 eV (0.68 on average) were 29% off, and 100% had the right sign. So ωB97M-V missed our pass mark (tenfold, with differences under 50% off and 85% right in sign). No transition metal's rate was checked, nor the slowing at low pressure. These rates aren't in the simulation.", "Ni(Me-amd)2": {"fastest_at_400_°C": "Ni(Me-amd)2 → NiH(Me-amd) + CH3NC(CH3)NCH2", "doubts": ["Some of these results are doubtful; see the notes after them."], "log10 of a ceiling on the calculated channels' forward rate per second at 200, 300 and 400 °C": {"ωB97M-V": [-7.4, -2.3, 1.3], "PBE0-D3(BJ)": [-8.8, -3.4, 0.4], "r²SCAN-D4": [-7.5, -3.5, -0.3], "ωB97M(2)": [-10.5, -4.7, -1.8], "CCSD(T)": [-9.3, -5.1, -1.8]}, "notes_on_the_results": {"doubts": ["The fastest channel, Ni(Me-amd)2 → NiH(Me-amd) + CH3NC(CH3)NCH2, needs a change of spin, so its real rate may be lower by many powers of ten.", "ωB97M-V's energy of Ni(Me-amd)2 → NiH(Me-amd) + CH3NC(CH3)NCH2 is 43 kJ/mol below CCSD(T)'s 326 (both electronic), so the main value is unsure.", "The energy of Ni(Me-amd)2 → NiH(Me-amd) + CH3NC(CH3)NCH2 by ωB97M(2) lies 43 kJ/mol outside the other functionals' 283 to 305 (all electronic). Either side may be wrong."]}}, "Si2H6": {"fastest_at_400_°C": "Si2H6 → SiH4 + SiH2", "doubts": ["Some of these results are doubtful; see the notes after them."], "log10 of the calculated channels' forward rate per second at 200, 300 and 400 °C": {"ωB97M-V": [-7.6, -3.8, -1.2], "PBE0-D3(BJ)": [-9.8, -5.4, -2.5], "r²SCAN-D4": [-9.9, -5.5, -2.6], "ωB97M(2)": [-8.0, -4.1, -1.5], "CCSD(T)": [-8.0, -4.1, -1.5]}, "notes_on_the_results": {"doubts": ["This molecule is one of the check's. At 327 °C and high pressure, ωB97M-V's rate for single molecules is 25 times too fast."]}}}}, "simulated_growth": {"about": "Simulated every 25 °C. Growth is the metal's atoms a nm² in the last cycle, and counts from 0.15. It's unlimited, as in chemical vapour deposition, if it's over 30 or if a dose of the precursor by itself still deposits over a quarter as much after 200 to 1,900 s of it, on the shared steps, which lack any traps or routes that this cycle's add. That deposit may then still be changing, by tenfold or more. What one reactant deposits otherwise is named at about that share, and etching is a net loss of the metal. Such rates assume an endless supply of gas. Self-limited growth needn't be saturated, since the cycle may clear the residues that stop a reactant by itself. A window is where growth is self-limited, the metal's share of the deposit is within 9 at.% of the film's, the precursor doesn't go on depositing with its residues, and no foreign solid is named. One is named only if it's favoured at the end of every dose (in unlimited growth, of the precursor's), among the elements and the incomplete set of compounds, nearly all binary, that were calculated. The face also has to hold over one atom a nm² of each of its foreign elements, even if only in whole ligands, so a solid may be favoured within a window too. Of several, the one that gains most for each of its atoms is named, though another may be more stable. All four functionals put every checked deposition from a halide, a carbonyl or RuO4 too far uphill, by about half of its enthalpy's mean size, so a lack of growth, or etching, may be false even where they agree.", "doubt": "The precursor's carbon has no sink in the model's main runs, so any that stays shuts the face, and limits the growth by assumption. A lack of deposition by the precursor alone, or a window's upper end, is therefore no sign that it's stable. In the other limit, if its carbon can also become graphite with no barrier, which may be too easy, the precursor alone first goes on depositing at 300 °C in rev-vdW-DF2. Only bare C atoms and chains become graphite, so any other fragments can jam the face, and delay that by over 100 K.", "rev-vdW-DF2": {"outcomes": {"50 to 75 °C": "no growth of Ni, with solid NiSi favoured", "100 to 650 °C": "no growth of Ni, with solid SiC favoured"}, "°C": [100, 150, 200, 250, 300, 350, 400], "Ni in a cycle": [0, 0, 0, 0, 0, 0, 0], "Ni from the precursor alone, with no sink for its carbon": [0, 0, 0, 0, 0, 0, 0], "Ni from the precursor alone, if its residues can form solids, and its carbon graphite, with no barrier": [0, 0, 0, 0.014, 0.46, 2.5, 13], "C left in broken ligands by its first dose": [12, 12, 12, 12, 11, 7.5, 9.5], "at_400_°C_where_the_cycles_give_no_growth": {"left_on_each_nm2": {"Si*": 15, "C2*": 4.7, "C*": 0.094}, "most_limiting_step": "C2H2* → C2H2(g), in the dose and purge of Si2H6. Its barrier on the bare face is 2.83 eV. Made ten times faster both ways, it raises the growth a few cycles later from 0.00032 to 0.0036, the most of 23 tried that pile up no residue. Over the last 20 of 200 more cycles the mean growth is 0.0032 with that haste, and 0.00019 without."}}, "r²SCAN+rVV10": {"outcomes": {"50 to 75 °C": "no growth of Ni, with solid NiSi favoured", "100 to 650 °C": "no growth of Ni, with solid SiC favoured"}, "°C": [100, 150, 200, 250, 300, 350, 400], "Ni in a cycle": [0, 0, 0, 0, 0, 0, 0], "Ni from the precursor alone, with no sink for its carbon": [0, 0, 0, 0, 0, 0, 0], "Ni from the precursor alone, if its residues can form solids, and its carbon graphite, with no barrier": [0, 0, 0, 0.0083, 0.18, 1.8, 8.4], "C left in broken ligands by its first dose": [15, 15, 15, 14, 12, 9.0, 9.4], "at_400_°C_where_the_cycles_give_no_growth": {"left_on_each_nm2": {"Si*": 19, "C2*": 4.7, "C*": 0.057}, "most_limiting_step": "None was found within a few cycles, but making C2H2* → C2H2(g) ten times faster both ways helps later. Over the last 20 of 200 more cycles the mean growth is 0.00038 with that haste, and 1.6e-05 without. No other step was followed so long."}}, "optB88-vdW": {"outcomes": {"50 to 75 °C": "no growth of Ni, with solid NiSi favoured", "100 to 175 °C": "no growth of Ni, with solid SiC favoured", "200 °C": "no growth of Ni, with solid Si3N4 favoured", "225 to 650 °C": "no growth of Ni, with solid SiC favoured"}, "°C": [100, 150, 200, 250, 300, 350, 400], "Ni in a cycle": [0, 0, 0, 0, 0, 0, 0], "Ni from the precursor alone, with no sink for its carbon": [0, 0, 0, 0, 0.017, 0, 0], "Ni from the precursor alone, if its residues can form solids, and its carbon graphite, with no barrier": [0, 0, 0, 0.0057, 0.35, 2.0, 8.5], "C left in broken ligands by its first dose": [12, 12, 12, 12, 11, 7.1, 9.4], "at_400_°C_where_the_cycles_give_no_growth": {"left_on_each_nm2": {"Si*": 14, "C2*": 4.7, "C*": 0.14}, "most_limiting_step": "C2H2* → C2H2(g), in the dose and purge of Ni(Me-amd)2. Its barrier on the bare face is 2.65 eV. Made ten times faster both ways, it raises the growth a few cycles later from 0.0024 to 0.88, the most of 18 tried that pile up no residue. Over the last 20 of 200 more cycles the mean growth is 0.88 with that haste, and 0.0024 without."}}, "RPBE": {"outcomes": {"50 to 150 °C": "no growth of Ni, with solid Ni2Si favoured", "175 °C": "no growth of Ni, with solid NiSi favoured", "200 °C": "no growth of Ni, with solid Ni2Si favoured", "225 °C": "no growth of Ni, with solid NiSi favoured", "250 °C": "no growth of Ni, with solid Ni3Si2 favoured", "275 °C": "no growth of Ni, with solid Ni2Si favoured", "300 °C": "no growth of Ni, with solid NiSi favoured", "325 °C": "no growth of Ni, with solid Ni3Si2 favoured", "350 °C": "no growth of Ni, with solid NiSi favoured", "375 °C": "no growth of Ni, with solid Ni3Si2 favoured", "400 °C": "no growth of Ni, with solid NiSi favoured", "425 °C": "no growth of Ni, with solid Ni3Si2 favoured", "450 to 475 °C": "no growth of Ni, with solid NiSi favoured", "500 °C": "no growth of Ni, with solid Ni3Si2 favoured", "525 °C": "no growth of Ni, with solid NiSi favoured", "550 °C": "no growth of Ni, with solid Ni3Si2 favoured", "575 °C": "no growth of Ni, with solid NiSi favoured", "600 °C": "no growth of Ni, with solid Ni3Si2 favoured", "625 to 650 °C": "no growth of Ni, with solid NiSi favoured"}, "°C": [100, 150, 200, 250, 300, 350, 400], "Ni in a cycle": [0, 0, 0, 0, 0, 0, 0], "Ni from the precursor alone, with no sink for its carbon": [0, 0, 0, 0, 0, 0, 0], "Ni from the precursor alone, if its residues can form solids, and its carbon graphite, with no barrier": [0, 0, 0, 0, 0, 0, 0], "C left in broken ligands by its first dose": [0, 0, 0, 0, 0, 0, 0], "at_400_°C_where_the_cycles_give_no_growth": {"left_on_each_nm2": {"Si*": 14}}}, "rev-vdW-DF2, if every adsorbate crowds every other": {"50 to 100 °C": "no growth of Ni, with solid Ni2Si favoured", "125 to 350 °C": "no growth of Ni, with solid C favoured", "375 to 650 °C": "no growth of Ni, with solid Ni2Si favoured"}}, "one_simulated_cycle": {"about": "Cycle 100 of rev-vdW-DF2's simulation at 400 °C, on each nm². Only the largest amounts are given.", "doses": [{"dose": "Ni(Me-amd)2", "gases_given_off_less_taken_up": {}, "left_after_its_purge": {"Si*": 15, "C2*": 4.7, "C*": 0.094}}, {"dose": "Si2H6", "gases_given_off_less_taken_up": {}, "left_after_its_purge": {"Si*": 15, "C2*": 4.7, "C*": 0.094}}]}, "simulated_window_up_to_400_°C": {"rev-vdW-DF2": "none", "r²SCAN+rVV10": "none", "optB88-vdW": "none", "RPBE": "none", "agreement": "No functional has one.", "rev-vdW-DF2, if every adsorbate crowds every other": "none"}}